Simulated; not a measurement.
{"formula": "Ni8Pd", "space_group": "I4/mmm", "property": "phonon-limited electrical resistivity", "method": {"name": "Harmonic phonons and their coupling to each spin's electrons by linear response in PBEsol, without spin–orbit coupling, and then the Boltzmann equation with the spins held in the ground state's order, whose result our own script scales to the converged plasma energies", "program": "dft", "known_error": "It leaves out magnons and disorder of the spins, and in our tests it gave 0.24 to 0.79 times the measured resistivities of seven magnets that are ordered at 300 K, and Fe's current a polarisation of 21%, against 77% measured in a film (arXiv:2412.20531)."}, "notes": ["Ni and Pd are ordered here on sites with like surroundings, over which a real sample may mix them at random. The resistivity is the ordered model's. Scattering by disorder is left out, and can far outweigh the phonons', so the disordered alloy's may be many times higher.", "The mesh of phonons stands for a supercell 15 Å wide.", "The current is shared between the spins by Ziman's formula, as if only phonons scattered, and no collision flipped a spin.", "Magnons and disorder of the spins are left out. They add to the resistivity and mix the two spins' currents, the more so the nearer the ordering temperature is, which isn't calculated here.", "A magnet's phonons are interpolated plainly, with no correction from the mesh for the Fermi surface, which can put λ a fifth or more off.", "These numbers are for spins that are held in order, which can itself make directions differ. If the real crystal orders only below 300 K, or not at all, then at 300 K its current isn't polarised, and any disordered moments may scatter more than the phonons do.", "It's in PBEsol since we don't run r²SCAN's linear response on magnets.", "The remaining notes are on the crystal's structure and ground state.", "r²SCAN can give a metal moments that are too large, or that the real one lacks, and can choose the wrong order."], "caution": "Some of these results are doubtful; see the notes after them.", "structure": {"cell": {"a": 7.509, "c": 3.529}, "sites": [["Ni", "8h", 0.3278, 0.3278, 0], ["Ni", "8i", 0.3384, 0, 0], ["Pd", "2a", 0, 0, 0]], "relaxed_in": "r²SCAN", "starting_structure": "a calculated one from the Alexandria database"}, "values": {"resistivity_300K_microohm_cm": 2.1, "current_weighted_mean_free_path_300K_nm": 63, "currents_spin_polarisation_towards_the_majority_percent": 78, "largest_size_of_that_polarisation_along_any_direction_percent": 79, "carriers_by_spin": {"majority": {"plasma_energy_eV": 5.0, "states_at_fermi_level_per_eV_per_atom": 0.16, "electron_phonon_coupling_lambda": 0.058, "transport_electron_phonon_coupling": 0.057}, "minority": {"plasma_energy_eV": 4.4, "states_at_fermi_level_per_eV_per_atom": 1.48, "electron_phonon_coupling_lambda": 0.33, "transport_electron_phonon_coupling": 0.37}}}, "ground_state": {"method": "r²SCAN", "program": "dft", "energy_above_hull_meV_per_atom": 23, "magnetic_order": "ferromagnetic"}, "notes_on_the_results": {"notes": ["The values aren't for the structure given, but for the one to which it relaxes again in PBEsol, where its volume is 1.3% smaller. The moments within its atoms' spheres are 20% below the ground state's, and its net moment is 5.29 μB per formula unit, against the ground state's 6.43.", "Any mean free path isn't scaled to the converged plasma energies, and its convergence wasn't checked. With an eighth of the points on the mesh for the Fermi surface, the resistivity differs by 5%. For any spin that carries much of the current, the full mesh's density of states is within 3% of the converged one. The phonons' own mesh wasn't refined."]}, "run_times": {"this_property": ["PBEsol single point, 2 runs (9 atoms, spin-polarised): 6 s (81 k-points) and 17 s (1,029 k-points) on 4 vCPUs (AMD EPYC).", "PBEsol relaxation (9 atoms, 375 k-points, spin-polarised, 6 steps): 17 s on 4 vCPUs (AMD EPYC).", "PBEsol DFPT electron–phonon coupling with its ground state and Boltzmann resistivity (9 atoms, 192 k-points, 24-point q-mesh, 5,184-point fine k- and q-mesh, spin-polarised): 1.8 h on 60 vCPUs (Intel Xeon).", "Together these used 107 vCPU-hours."]}}